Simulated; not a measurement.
{"formula": "Mn3O4F2", "space_group": "P1", "property": "magnetic ground state among collinear orders", "method": {"name": "r²SCAN+U (U = 1.7 eV on Mn)", "program": "dft", "known_error": "On oxides and halides with a U in our tests, it told rightly whether a magnet has a net moment or is an antiferromagnet in 158 of 184, missed measured ordered moments by 0.3 μB on average, and gave an order to 10 of 11 that really have none. Its competing phases and elements may have used any of our builds. Put on one zero, their energies agreed within 0.13 meV per atom in nine of ten, but about one magnetic run in fifty ended in another state."}, "notes": ["The moments are spins alone, and a site's is that within a sphere whose radius is about 0.4 of its atom's shortest bond.", "A label such as Mn1 counts that element's sites, in the structure's order.", "In our tests on oxides, the gap in r²SCAN with a U missed measured ones by 0.5 eV on average, and was about as often too wide as too narrow."], "caution": "Some of these results are doubtful; see the notes after them.", "values": {"magnetic_order": "ferrimagnetic", "kind_of_order_is_decided_in_this_method": false, "net_moment_μB_per_formula_unit": 7.0, "magnetisation_T": 0.87, "site_moments_μB": {"Mn1": 2.83, "Mn2": 3.32, "Mn3": 2.68, "Mn4": 3.2, "Mn5": 3.32, "Mn6": -3.31, "O1": -0.04, "O4": -0.12, "F2": 0.06, "F4": 0.04}, "list_of_orders": [{"order": "the ground state's order (spins opposed in none of the Mn1–Mn2 pairs at 2.95 Å, all of the Mn2–Mn6 pairs at 2.98 Å, all of the Mn1–Mn6 pairs at 2.98 Å, all of the Mn4–Mn6 pairs at 3.40 Å, all of the Mn5–Mn6 pairs at 3.47 Å, all at 3.86 Å and all of the Mn3–Mn6 pairs at 3.88 Å)", "energy_meV_per_magnetic_atom": -12.4}, {"order": "spins opposed in none of the Mn1–Mn2 pairs at 2.95 Å, all of the Mn2–Mn6 pairs at 2.98 Å, all of the Mn1–Mn6 pairs at 2.98 Å, none of the Mn4–Mn6 pairs at 3.40 Å, all of the Mn5–Mn6 pairs at 3.47 Å, all at 3.86 Å and none of the Mn3–Mn6 pairs at 3.88 Å", "energy_meV_per_magnetic_atom": -12.3}, {"order": "spins opposed in none of the Mn1–Mn2 pairs at 2.95 Å, all of the Mn2–Mn6 pairs at 2.98 Å, none of the Mn1–Mn6 pairs at 2.98 Å, none of the Mn4–Mn6 pairs at 3.40 Å, all of the Mn5–Mn6 pairs at 3.47 Å, all at 3.86 Å and none of the Mn3–Mn6 pairs at 3.88 Å", "energy_meV_per_magnetic_atom": -9.8}, {"order": "parallel spins", "energy_meV_per_magnetic_atom": 0}]}, "structure": {"cell": {"a": 4.628, "b": 5.406, "c": 7.619, "alpha": 84.32, "beta": 85.11, "gamma": 85.68}, "sites": [["Mn", "1a", 0, 0, 0], ["Mn", "1a", -0.0014, 0.3247, 0.6641], ["Mn", "1a", 0.4625, 0.4749, 0.9859], ["Mn", "1a", 0.4697, 0.1471, 0.3174], ["Mn", "1a", 0.486, 0.8085, 0.669], ["Mn", "1a", 0.9797, 0.6483, 0.3262], ["O", "1a", 0.1756, 0.0162, 0.7672], ["O", "1a", 0.1749, 0.3467, 0.4236], ["O", "1a", 0.1823, 0.6936, 0.0945], ["O", "1a", 0.2768, 0.195, 0.0843], ["O", "1a", 0.3126, 0.5234, 0.7751], ["O", "1a", 0.7862, 0.2805, 0.8958], ["O", "1a", 0.7901, 0.9552, 0.2262], ["O", "1a", 0.7947, 0.6146, 0.5602], ["F", "1a", 0.2961, 0.8528, 0.4244], ["F", "1a", 0.6624, 0.1051, 0.5593], ["F", "1a", 0.6523, 0.4453, 0.2127], ["F", "1a", 0.6932, 0.772, 0.9167]], "relaxed_in": "r²SCAN+U (U = 1.7 eV on Mn)", "starting_structure": "a calculated one from the Materials Project"}, "ground_state": {"method": "r²SCAN+U", "program": "dft", "energy_above_hull_meV_per_atom": 42}, "notes_on_the_results": {"notes": ["By their coarse meshes of k-points, the list's energies can be several meV off.", "Another structure of this formula, one from the Materials Project in space group P-1, lies 6 meV per atom below the crystal.", "The magnetic order is undecided, since the lowest states are too close to rank with confidence. One of them has opposed spins and no net moment, and the values are for another. Spins are parallel out to 2.94 Å, and opposed in all of the Mn2–Mn6 pairs at 2.97 Å and in all of the Mn1–Mn6 pairs at 2.98 Å. The pairs that F bridges at over 140° are Mn–F–Mn at 3.93 Å (145°), all parallel.", "This is the lowest state found from 47 collinear starts. The list's distances and energies, per Mn, are from rougher runs with fewer k-points, on the structure relaxed from parallel spins. With the two compared states relaxed and with the full k-points, this state lies 13.9 meV per Mn below parallel spins. The list leaves out further states, from −9.6 up.", "The electrons with a U may settle in several states, and this is the lowest that a search found in this cell."]}}